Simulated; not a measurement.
{"formula": "SrLa2Ta2N6", "space_group": "I4/mmm", "property": "quasiparticle band gap", "method": {"name": "G₀W₀ from r²SCAN with the DFT code's correction for the incomplete basis and the self-energy's off-diagonal terms, without phonons or spin–orbit coupling, but for the values that name the coupling", "program": "The DFT code, with the basis correction and the off-diagonal terms from", "known_error": "In our tests on 3 compounds of La or Th, G₀W₀ from r²SCAN with the basis correction and the off-diagonal terms missed 3 measured band gaps by 0.4 eV on average (by 7% in the median) and by 0.6 at worst, and was always too wide. Spin–orbit coupling was included in those tests."}, "notes": ["For the gap with spin–orbit coupling, each band edge is moved as the coupling moves it in r²SCAN.", "Coordinates of k are in the reciprocal axes of the conventional cell."], "caution": "Some of these results are doubtful; see the notes after them.", "values": {"band_gap_eV": 0.67, "gap_type": "direct, or nearly so", "valence_top_at": "zone-boundary point k = (0.5, 0.5, 0)", "conduction_bottom_at": "zone-boundary point k = (0.5, 0.5, 0)", "least_direct_gap_eV": 0.67, "numerical_error_eV": 0.25, "quasiparticle_weight_at_valence_top": 0.74, "quasiparticle_weight_at_conduction_bottom": 0.79, "gap_between_the_same_states_in_r²SCAN_eV": 0.44, "gap_between_the_same_states_with_bare_exchange_eV": null, "band_gap_with_spin_orbit_eV": 0.66, "least_direct_gap_with_spin_orbit_eV": 0.66}, "structure": {"cell": {"a": 4.079, "c": 20.369}, "sites": [["Sr", "2a", 0, 0, 0], ["La", "4e", 0, 0, 0.1794], ["Ta", "4e", 0, 0, 0.3957], ["N", "4e", 0, 0, 0.3021], ["N", "8g", 0, 0.5, 0.0895]], "relaxed_in": "r²SCAN", "starting_structure": "a calculated one, made by putting other elements into a structure from the Materials Project or the Crystallography Open Database and relaxing it with the learned potential PET-OMat"}, "ground_state": {"method": "r²SCAN", "program": "dft", "energy_above_hull_meV_per_atom": 0, "band_gap_eV": 0.35, "band_gap_with_spin_orbit_eV": 0.35, "magnetic_order": "none"}, "notes_on_the_results": {"notes": ["Other k-points, in another valley or along a flat band, lie so near an edge in energy that whether the gap is direct is too close to tell. Taken at face value, the conduction band is 0.02 eV higher at Γ than at the zone-boundary point k = (0.5, 0.5, 0).", "In r²SCAN the conduction-band bottom is at Γ, where G₀W₀'s band is too near its own bottom to tell which is lower.", "On 147 k-points, with the screening and the empty bands cut off at 100 eV, G₀W₀'s gap is an unconverged 0.27 eV between the two states that form the edges with the basis correction, but before the bands mix. Extrapolating the mesh, from 72 and 147 points, changes that by −0.01 eV. The DFT code's own correction for the incomplete basis, taken from two further runs on that finer mesh, one without it and one with it and with the program's own choice of bands and screening cutoff, changes it by +0.42 eV. The self-energy's off-diagonal terms, which let the bands mix, are from one more run on that mesh, with more bands, and change the gap by 0.00 eV. An edge lies between the mesh's points, where the correction is interpolated. The numerical error is about ±0.25 eV, mostly from the basis. The basis's share of that error isn't measured for this crystal, but is taken as 40% of the correction, and at least 0.25 eV. That of the mixing is taken as 1% of the gap.", "An edge lies at a k-point that only the coarser mesh has, so the gap with bare exchange isn't given.", "r²SCAN can mix the empty f levels of La with the d levels, which the off-diagonal terms can undo.", "The weights Z, the gaps between the same states and any remark on the bands' order are for the states before they mix.", "The compact f levels of La converge very slowly with the basis in GW, so where they form a band edge, the gap rests on the DFT code's correction for that basis, and may be off by a few tenths of an eV.", "Spin–orbit coupling changes r²SCAN's gap by under 0.02 eV.", "The quasiparticle equation is linearised, but for the off-diagonal terms' effect, which is the difference between its roots with and without them. The weights Z are from the runs without the basis correction.", "The DFT code gives the quasiparticle levels and their correction for the basis, and our own scripts extrapolate them in k-points and interpolate them onto a denser mesh of k-points."]}, "run_times": {"this_property": ["G₀W₀@r²SCAN quasiparticle energies with their ground state, 2 runs (11 atoms, 429 bands, 100 eV screening cutoff): 21 s (72 k-points) and 46 s (147 k-points) on 16 vCPUs (AMD EPYC).", "r²SCAN single point with band energies (11 atoms, 128 k-points, bands at 31 k-points): 11 s on 4 vCPUs (AMD EPYC).", "G₀W₀@r²SCAN quasiparticle energies without the basis correction, with their ground state (11 atoms, 147 k-points, 429 bands, 100 eV screening cutoff): 3.7 min on 4 vCPUs (Intel Xeon).", "G₀W₀@r²SCAN quasiparticle energies with the basis correction, with their ground state (11 atoms, 147 k-points, 294 bands, 100 eV screening cutoff): 3.7 min on 4 vCPUs (Intel Xeon).", "G₀W₀@r²SCAN quasiparticle energies with the basis correction and off-diagonal terms, with their ground state (11 atoms, 147 k-points, 376 bands, 100 eV screening cutoff): 26 min on 4 vCPUs (Intel Xeon).", "r²SCAN+SOC single point with band energies (11 atoms, 100 k-points, with a search for the band edges over many further k-points): 8 s on 16 vCPUs (Intel Xeon).", "Together these used 2.6 vCPU-hours."]}}